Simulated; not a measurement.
{"formula": "Fe3Co4Pt", "space_group": "P4/mmm", "property": "orbital make-up of the electronic states", "method": {"name": "r²SCAN, with Löwdin's projections of the states", "program": "our DFT code", "known_error": "In our tests on 61 crystals, our DFT code and VASP agreed within 0.05 eV on a centre and 1 point on a share nine times in ten, but another choice of orbitals often changes a share by 10 to 60% of itself, and typically moves a centre by 0.1 eV, or by 0.3 for an early metal's d and 0.7 for a metal's p."}, "notes": ["Our DFT code projects the states on free atoms' orbitals, made orthogonal by Löwdin's method, and our own script averages over energy, so counts and shares are approximate.", "A shell's centre is the mean energy of the middle 80% of its filled states, over all its element's atoms, and its marks are the means around their 10% and 90% points. Its count includes its share of the bonds, so a formally empty shell has one too.", "Energies are from the Fermi level, and states are counted down to −12 eV. A shell may have gaps between its marks, so its centre is a mean and needn't be a level. Weight in a distant band can pull a mark far out, and the centre too.", "Densities of states are of both spins, and are converged to about 5%, except beside narrow peaks and in dips. Those at the Fermi level are averaged over about 0.1 eV, so beside a steep edge they take in its tail.", "The rest of the states lies in shells that aren't named, such as most elements' outer s, or in no orbital, as between the atoms. Most metals' empty p shells aren't projected on, so their neighbours' counts and shares take in part of that weight.", "These states are calculated without spin–orbit coupling, which would split Pt 5d.", "The remaining notes are on the crystal's structure and ground state.", "r²SCAN puts the magnetic metals Cr, Fe and Co too low in energy beside many of their compounds, so one that has been made can seem unstable, most of all where that element is among its competing phases.", "r²SCAN can give a metal moments that are too large, or that the real one lacks, and can choose the wrong order."], "structure": {"cell": {"a": 3.983, "c": 5.992}, "sites": [["Fe", "1a", 0, 0, 0], ["Fe", "1b", 0, 0, 0.5], ["Fe", "1c", 0.5, 0.5, 0], ["Co", "4i", 0, 0.5, 0.2328], ["Pt", "1d", 0.5, 0.5, 0.5]], "relaxed_in": "r²SCAN", "starting_structure": "a calculated one from the Alexandria database"}, "values": {"filled_shells": {"Fe 3d": {"electrons_per_atom": 6.7, "centre_eV": -3.27, "lower_mark_eV": -5.3, "upper_mark_eV": -1.4}, "Co 3d": {"electrons_per_atom": 7.8, "centre_eV": -2.74, "lower_mark_eV": -5.0, "upper_mark_eV": -1.0}, "Pt 5d": {"electrons_per_atom": 9.0, "centre_eV": -4.19, "lower_mark_eV": -6.0, "upper_mark_eV": -1.4}}, "states_at_the_fermi_level_per_eV_per_atom": 0.54, "mean_states_per_eV_per_atom_in_ranges_from_the_fermi_level": {"−1.5 to 0 eV": 0.8, "−0.3 to 0 eV": 0.65, "0 to 0.3 eV": 0.46, "0 to 1.5 eV": 0.86}, "shares_at_the_fermi_level_percent": {"Co 3d": 47, "Fe 3d": 21, "Pt 5d": 14, "the rest": 18}, "states_at_the_fermi_level_per_eV_per_atom_of_its_element": {"Fe 3d": 0.31, "Co 3d": 0.5, "Pt 5d": 0.6}}, "ground_state": {"method": "r²SCAN", "program": "our DFT code", "energy_above_hull_meV_per_atom": 50, "magnetic_order": "ferromagnetic"}, "notes_on_the_results": {"notes": ["Within 1.5 eV of the Fermi level the density of states, per eV and atom and averaged over about 0.1 eV, is highest (2.06) at the lower end of that range. Within 1.5 eV of the Fermi level it is lowest (0.44) at +0.25 eV."]}, "run_times": {"this_property": ["Our DFT code, r²SCAN single point with density of states (8 atoms, 486 k-points, 3,179-point k-mesh for the density of states, spin-polarised): 44 s on 16 vCPUs (AMD EPYC)."]}}